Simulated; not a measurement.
{"step": "CHOH* → CH* + OH*", "face": "PtSi(011)", "about": "Part of a network of reactions for the thermal atomic layer deposition of PtSi on itself. The slab was cut from the crystal at rev-vdW-DF2's lattice (a = 5.657, b = 3.626, c = 5.967 Å), and is 8.2 Å thick, with its lowest 50% of atoms held and Si outermost. In rev-vdW-DF2 it had the lowest surface energy of 37 endings of 9 low-index faces that aren't polar, each in its smallest cell, at chemical potentials midway between those of the film's equilibria with its two neighbouring solids. In rev-vdW-DF2's tests of this slab with Cl, CO and an adatom, a finer k-mesh than the energies' moved an energy of adsorption by up to 0.02 eV (1.4%), and more held layers by 0.11 eV (9.7%), where the percentages are of those energies' mean size.", "method": "Plane-wave PAW DFT in our DFT code. rev-vdW-DF2 made the structures and vibrations, from starts that learned potentials proposed, and r²SCAN+rVV10, optB88-vdW and RPBE are single points on those structures. optB88-vdW is close kin to rev-vdW-DF2, so their agreement shows little, and RPBE has no dispersion, so it binds large fragments too weakly. A star marks what is adsorbed. Each fragment is alone in its cell on a clean face, where a film that grows is crowded and rough. Energies are electronic, with no zero-point energy unless they say so. The slab is Pt48Si48, with its lowest 48 atoms held, in a cell of 1.58 nm² by 25 Å, with a dipole correction. Its k-mesh is 2×2 shifted for structures and 2×2 shifted for energies, which are extrapolated from a Gaussian smearing of 0.2 eV. Each energy had a search for lower electronic states. rev-vdW-DF2's also tested for a magnet, and the other methods have spin only where it found one. Wavenumbers are with the slab held still, so by the reduced mass the stretch of a bond to one of its atoms is too low, by up to about half where that atom is much the lighter. Reactants and products are each at their lowest found, and apart, from runs that aren't among those timed here. Atoms count as bonded within 1.22 times the sum of their covalent radii plus 0.1 Å, and hollows of different stacking aren't told apart.", "search": "The learned potential PET-MAD began 18 scans and 40 guesses with the bonds half made, and refined the lowest, which it also tried at 24 other places. Another learned potential climbed from 32 copies of the lowest tops. DFT tried 4 of the lowest paths, and a lower one may exist. Moves between sites and conformers are taken to be faster than the step. One calculator jumped between all these structures, which is the likely cause of any warning on its trajectory's energy.", "known_errors": ["Against 15 barriers of small molecules on Ru, Rh, Ir and NiAl, derived from measurements (three are those of functionals that match molecular beams, one of them RPBE), the mean absolute error was 0.41 eV (46% of the mean size) in rev-vdW-DF2, 0.50 (55%) in r²SCAN+rVV10, 0.35 (39%) in optB88-vdW and 0.16 (18%) in RPBE. On average rev-vdW-DF2 put the 7 from the gas 0.56 eV (77%) too low, the 5 splittings on the surface 0.29 eV (31%) too low and the 3 recombinations 0.28 eV (22%) too high. In rev-vdW-DF2, 29 differences between them of over 0.2 eV (0.87 on average) were 58% off, and 86% had the right sign. So rev-vdW-DF2 missed our pass mark (0.2 eV and 25%, with differences under 50% off and 85% right in sign). RPBE met it. Trends between faces are barely tested. No measured case had a halogen, a precursor or a large ligand, or was on Mo or a silicide.", "A random 162 steps were searched again on PET-MAD alone, about three times as hard and from another seed. In rev-vdW-DF2 its top was over 0.1 eV lower (about 14% of a typical barrier) in 24, and that much higher in 11. Only 10 of the lower ones were converged saddles that lead to the products, and those were at most 0.5 eV lower.", "As a test of the program alone, VASP made r²SCAN+rVV10 single points on the same structures for 1099 steps of smaller fragments without spin. Its barriers differed from our DFT code's by a mean 0.004 eV (0.6% of their mean size), and by at most 0.03."], "outcome": "The top is a saddle that was converged on DFT's forces, with a negative curvature along its mode. DFT relaxations from its two sides gave the structures before and after it. Those could stop at 0.05 eV/Å, so either may be a shelf and no true minimum.", "top_above_the_reactants_eV": {"rev-vdW-DF2": 0.74, "r²SCAN+rVV10": 0.71, "optB88-vdW": 0.75, "RPBE": 0.88, "range": "0.17 eV, 22% of their mean size (0.04 eV without RPBE)"}, "reaction_energy_eV": {"rev-vdW-DF2": -0.97, "r²SCAN+rVV10": -1.21, "optB88-vdW": -1.04, "RPBE": -0.95, "range": "0.26 eV, 25% of their mean size (0.24 eV without RPBE)", "signs": "agree"}, "rates": {"about": "By transition-state theory, at kT/h over the highest in free energy of the top and the two sides, with no tunnelling, diffusion or count of equivalent paths. Where two fragments meet, a constant is per site, and is to be multiplied by both coverages. The adsorbate's atoms vibrate harmonically on a rigid slab, with imaginary modes and those under 50 cm⁻¹ raised to that, which understates the entropy of what is loosely bound.", "°C": [200, 300, 400], "forward": {"rev-vdW-DF2_zero_point_change_to_the_top_eV": -0.06, "rev-vdW-DF2_prefactor_over_the_top_at_300_°C_per_s": "1.0e+12", "log10_rate_constant_per_s": {"rev-vdW-DF2": [4.7, 6.0, 6.9], "r²SCAN+rVV10": [5.1, 6.3, 7.2], "optB88-vdW": [4.6, 5.9, 6.9], "RPBE": [3.2, 4.8, 5.9], "range": [1.9, 1.5, 1.3], "range_without_RPBE": [0.5, 0.4, 0.3]}}, "backward": {"rev-vdW-DF2_zero_point_change_to_the_top_eV": 0.0, "rev-vdW-DF2_prefactor_over_the_top_at_300_°C_per_s": "1.6e+12", "log10_rate_constant_per_s": {"rev-vdW-DF2": [-6.1, -2.9, -0.6], "r²SCAN+rVV10": [-8.3, -4.7, -2.2], "optB88-vdW": [-6.9, -3.6, -1.2], "RPBE": [-7.3, -3.9, -1.5], "range": [2.2, 1.8, 1.6], "range_without_RPBE": [2.2, 1.8, 1.6]}}}, "in_rev-vdW-DF2": {"apart": {"CHOH*": "C to 1 Si", "CH*": "C to 1 Pt and 2 Si", "OH*": "O to 1 Si"}, "along_the_path": {"before": {"eV_against_the_top_on_the_structures_mesh": -0.61, "parting_C1–O3_Å": 1.34, "bonded": "C to 1 Pt and 1 Si"}, "top": {"eV_against_the_top_on_the_structures_mesh": 0.0, "parting_C1–O3_Å": 1.91, "bonded": "C to 1 Pt and 1 Si; O to 1 Si"}, "after": {"eV_against_the_top_on_the_structures_mesh": -0.86, "parting_C1–O3_Å": 3.34, "bonded": "C to 1 Pt and 1 Si; O to 1 Si"}}, "at_the_top": {"bonds_to_the_slab_Å": {"C1–Si(s)": [1.85], "C1–Pt(s)": [2.11], "O3–Si(s)": [1.79]}, "own_bonds_Å": {"C1–H2": 1.09, "O3–H4": 0.98}, "bader_charge_e": -1.2, "bader_charges_e": {"C1": -0.7, "H2": 0.12, "O3": -1.19, "H4": 0.57}, "work_function_eV": {"clean": 5.07, "with_it": 4.67}, "d_band_centre_of_the_bonded_atoms_when_clean_eV": -3.28, "largest_move_of_a_slab_atom_Å": 0.19, "wavenumbers_cm-1": "385i 161 258 397 473 593 610 808 909 928 3094 3563", "structure_Å": "C1 0.00 0.00 0.86; H2 -0.54 0.49 1.68; O3 1.73 0.55 1.47; H4 2.15 -0.23 1.88; Pt(s) 0.09 0.80 -1.09; Si(s) 0.04 -1.62 -0.02; Si(s) 2.34 0.90 -0.17"}}, "notes_on_the_results": {"doubts": ["CH* moves an atom of the slab by 0.8 Å, so it doesn't simply lie on the face as that was cut."]}, "run_times": ["a search for a fragment's poses with the learned potential PET-MAD (100 atoms): 201 s on 16 vCPUs (AMD EPYC).", "a search for a step's saddles with the learned potential PET-MAD (100 atoms): 1,361 s on 16 vCPUs (AMD EPYC).", "rev-vdW-DF2 search for a saddle and its ends in our DFT code, with the learned potential PET-MAD choosing the steps, 2 runs (100 atoms): 618 to 964 s each on 16 vCPUs (AMD EPYC).", "rev-vdW-DF2 relaxation of a slab in our DFT code (96 atoms): 43 s on 16 vCPUs (AMD EPYC).", "rev-vdW-DF2 single point on a slab in our DFT code, with a search for lower electronic states, 3 runs (96 to 100 atoms): 25 to 295 s each on 16 vCPUs (AMD EPYC).", "r²SCAN+rVV10 single point on a slab in our DFT code, with a search for lower electronic states, 2 runs (96 to 100 atoms): 137 to 242 s each on 16 vCPUs (AMD EPYC).", "optB88-vdW single point on a slab in our DFT code, with a search for lower electronic states, 2 runs (96 to 100 atoms): 42 to 58 s each on 16 vCPUs (AMD EPYC).", "RPBE single point on a slab in our DFT code, with a search for lower electronic states, 2 runs (96 to 100 atoms): 25 to 36 s each on 16 vCPUs (AMD EPYC).", "searches for saddles and their ends with a learned potential, and not DFT (100 atoms): 21 s on one shared H100.", "rev-vdW-DF2 force constants of an adsorbate by finite differences in our DFT code (100 atoms): 702 s on 16 vCPUs (Intel Xeon)."]}